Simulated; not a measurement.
{"subject": "Diffusion of one Cu adatom on Pt(111) with a quarter monolayer of I", "series": ["Adatoms on Pt(111) with a quarter monolayer of I, in which the adatom changes", "Cu adatoms on Pt(111), with a quarter monolayer of an adsorbate, in which the adsorbate changes"], "substrate": "The cell has Pt₆₄I₄ and one adatom, in 11.08 × 11.08 Å at 60°, and is 24.2 Å high. It was cut from the fcc crystal (a = 3.918 Å in PBEsol), with close-packed rows along x, and its lowest 32 atoms are held. The added element's arrangement is a chosen model, p(2×2) and begun in the fcc hollows, and wasn't compared with others, such as mixed, clustered or misfitted ones. The clean slab was relaxed in each semilocal method, also from one random shake, which found nothing lower by over 0.02 eV. The lowest site's slab was also relaxed without its adatom. That found nothing lower in PBEsol, r²SCAN+rVV10 and RPBE. No other reconstruction was tried, whatever the real face does.", "method": {"PBEsol": "Plane-wave PAW in the DFT code, with a cutoff of 420 eV (the middle of a smooth one), 3 × 3 k-points centred on Γ, Gaussian smearing of 0.15 eV extrapolated to zero, and a dipole correction. Sites and saddles were run without spin, unless a test of each found a lower magnetic state. Each site and saddle is converged to 0.03 eV/Å on DFT's own forces, and each saddle's DFT curvature along its path is negative or nearly zero, unless a doubt says otherwise. Forces had an SCF tolerance of 1e-6 eV an atom, which is looser than the default. Each energy had the default, and the program's search for lower electronic states. In a magnetic slab that search keeps the order of the slab's moments.", "r²SCAN+rVV10": "Converged in the same way at its own lattice constant (+0.2%), with a cutoff of 570 eV. PBEsol's points didn't give its barriers, so it had a search of its own, from those paths.", "RPBE": "Converged in the same way at its own lattice constant (+1.9%), with a cutoff of 420 eV. PBEsol's points didn't give its barriers, so it had a search of its own, from those paths.", "search": "The learned potential PET-MAD-S v1.6.0 and then PET-OMAD-S v1.0.0, corrected to this case's 276 PBEsol points, proposed the structures. From 10 unlike places it found 28 sites and traced 233 paths between sites. Exchange with the surface's atoms isn't covered. Every energy here is DFT's, but which sites a saddle joins, and the stability of each point in other directions, rest on that corrected potential.", "left_out": "The energies have no zero-point or thermal part, and no spin–orbit coupling. The cell is neutral, and the surface has no defects but those named."}, "known_errors": ["No measurement on a strained, capped, alloyed or partly covered metal was compared. Against 87 measured barriers on flat faces, mostly of metals, r²SCAN+rVV10's median error is 26% (0.08 eV), more often too high than too low, which misses our mark of 20%. Between cases that share an adatom or a substrate and differ by over 0.1 eV, it has the right order in 169 of 186 pairs, with a mean error of 47% of the mean difference. The measurements have errors too, and those of different laboratories sometimes differ severalfold. On the 67 that all three have, the median errors are 25% in r²SCAN+rVV10, 26% in PBEsol and 19% in RPBE.", "Against 26 measured adsorption energies of metal atoms, nearly all on metals, r²SCAN+rVV10's median error is 26% (0.53 eV; always guessing the measured median gives 15%), and it binds too strongly in 21. That misses our mark of 10%.", "A harder search from other starts, begun on another potential, was made for 24 random cases of this sort. It changed none of 31 barriers by over 0.03 eV, and 2 more had a value in only one of the searches. Rearranged structures are only met by chance, and it met one over 0.1 eV below the usual search's lowest in 1 of those cases. In one its lowest site was 1.6 eV (20%) higher.", "In 15 random cases on flat metals, two more layers with a finer k-mesh and more vacuum changed barriers by a mean of 0.01 eV (2% of their mean size) and at most 0.03 eV, and adsorption energies by a mean of 0.04 eV (1% or less of their mean size) and at most 0.14 eV. In 1 case the larger cell gave no barrier. In one more the two cells' lowest sites were unlike structures, 2.8 eV apart.", "In 11 random cases on flat metals, a wider cell changed barriers by a mean of 0.01 eV (3% of their mean size) and at most 0.07 eV, and adsorption energies by a mean of 0.04 eV (1% of their mean size) and at most 0.11 eV. In one more the two cells' lowest sites were unlike structures, 1.1 eV apart."], "meanings": "An adsorption energy is from the clean slab and the free atom, and is negative where the atom binds. A barrier for hopping is the highest saddle on the lowest route that was found from the adatom's lowest site to a copy of it, less that site's energy. A structure counts as rearranged, and not as a site, if an atom of the slab has left its place, or if the adatom lies over 2 Å below where it would touch the slab from above (by covalent radii). The capping I isn't counted in that height, so a site may lie between the caps or under them. At a site the I may have moved to the next hollow, but not off the slab.", "doubts": ["Some of these results are doubtful; see the notes after them."], "energies_eV": {"barrier for hopping, in the easiest direction": {"PBEsol": 0.307}, "adsorption energy": {"PBEsol": -3.873, "r²SCAN+rVV10": -4.037, "RPBE": -3.075}}, "not_found": ["r²SCAN+rVV10 has no barrier for hopping in the easiest direction, as its search ended with no route whose site and highest saddle it had both matched to converged ones.", "RPBE has no barrier for hopping in the easiest direction, as its search ended with no route whose site and highest saddle it had both matched to converged ones."], "agreement_between_methods": ["The adsorption energy spans 0.962 eV among these 3 methods, or 26% of their mean size.", "They agree on the sign of each energy that more than one of them gives."], "rates_per_second": {"about": "At 25, 100, 250 and 400 °C, for crossing one copy of that saddle from the site that its barrier counts from, by transition-state theory with no tunnelling or recrossing. The prefactors haven't been checked against measurements, and an error of 0.1 eV in a barrier changes a rate 49-fold at 25 °C and 5.6-fold at 400 °C.", "hopping, in the easiest direction": {"prefactor": "6.2e12, 7.8e12, 1.1e13, 1.4e13 (assumed to be kT/h, so these rates may be tenfold off or more)", "PBEsol": "4.0e7, 5.6e8, 1.2e10, 7.1e10"}}, "routes_in_PBEsol": {"barrier for hopping, in the easiest direction": "Routes of this height span the whole plane. On the corrected potential one of them has 13 moves, of 0.1, 0.2, 1.0, 0.2, 0.1, 2.4, 0.1, 0.2, 0.1, 0.2, 1.0, 0.2 and 0.2 Å, and advances by (2.8, -4.8) Å. A move of under 0.3 Å is the surface's own rearrangement, such as a dimer's flip."}, "sites_and_saddles_in_PBEsol": {"lowest site": {"nearest_neighbours_A": "2 I at 2.53, 1 Pt at 2.53, 2 Pt at 2.57", "height_over_the_clean_slab's_outermost_atom_A": -0.22, "most_displaced_atom_of_the_slab": "I, by 1.17 Å, with its neighbours 1 Cu at 2.53, 1 Pt at 2.65 Å", "adatom's_Bader_charge_e": 0.33, "adatom's_Hirshfeld_moment_muB": 0.0, "change_in_the_work_function_eV": 0.25, "atoms_around_the_adatom_A": "Cu 0.00 0.00 0.00; I -0.46 -2.38 0.71; I 1.83 1.59 0.71; Pt 1.28 -0.74 -2.06; Pt -0.12 1.71 -1.92; Pt -1.54 -0.75 -1.92; Pt 2.60 1.71 -1.82; Pt -0.18 -3.11 -1.82; Pt -2.82 1.63 -1.92"}, "saddle of the hop": {"energy_over_the_lowest_site_eV": 0.307, "nearest_neighbours_A": "1 I at 2.51, 1 Pt at 2.53, 1 Pt at 2.55, 1 I at 2.61, 1 I at 2.85, 1 Pt at 2.91", "height_over_the_clean_slab's_outermost_atom_A": -0.14, "most_displaced_atom_of_the_slab": "I, by 2.87 Å, with its neighbours 1 Pt at 2.71, 1 Pt at 2.73, 1 Pt at 2.79, 1 Cu at 2.85 Å", "adatom's_Bader_charge_e": 0.33, "adatom's_Hirshfeld_moment_muB": 0.0, "change_in_the_work_function_eV": 0.16, "adatom's_rough_share_of_the_motion_along_the_path": 0.31, "atoms_around_the_adatom_A": "Cu 0.00 0.00 0.00; I 1.36 2.06 0.44; Pt -1.46 -0.30 -2.05; Pt 1.36 -0.27 -2.14; I 1.08 -2.35 0.37; I -2.79 0.57 0.17; Pt -0.12 2.14 -1.96; Pt -0.11 -2.71 -2.01; Pt 2.71 2.10 -1.95; Pt -2.89 2.22 -1.97"}, "other site 1": {"energy_over_the_lowest_site_eV": 0.012, "nearest_neighbours_A": "1 I at 2.49, 1 I at 2.53, 1 Pt at 2.54, 1 Pt at 2.56, 1 Pt at 2.61", "height_over_the_clean_slab's_outermost_atom_A": -0.2, "most_displaced_atom_of_the_slab": "I, by 1.23 Å, with its neighbours 1 Cu at 2.49, 1 Pt at 2.66 Å", "adatom's_Bader_charge_e": 0.33, "adatom's_Hirshfeld_moment_muB": 0.0, "change_in_the_work_function_eV": 0.18, "atoms_around_the_adatom_A": "Cu 0.00 0.00 0.00; I -0.36 -2.36 0.73; I 1.50 1.97 0.54; Pt 1.33 -0.66 -2.07; Pt -1.50 -0.68 -1.96; Pt -0.08 1.78 -1.91; Pt -0.12 -3.03 -1.83; Pt 2.69 1.78 -1.87; Pt -2.77 1.70 -1.94"}}, "in_the_other_searches": {"r²SCAN+rVV10": {"lowest site": {"nearest_neighbours_A": "1 Pt at 2.53, 2 I at 2.57, 2 Pt at 2.58", "size_of_the_adatom's_moment_muB": 0.01}}, "RPBE": {"lowest site": {"nearest_neighbours_A": "1 Pt at 2.59, 2 I at 2.60, 2 Pt at 2.66", "size_of_the_adatom's_moment_muB": 0.0}}}, "clean_surface": {"work_function_eV": {"PBEsol": 4.4, "r²SCAN+rVV10": 4.56, "RPBE": 4.46}, "largest_Hirshfeld_moment_of_an_atom_muB": {"PBEsol": 0.0, "r²SCAN+rVV10": 0.38, "RPBE": 0.0}}, "free_atom": {"moment_muB": {"PBEsol": 1.0, "r²SCAN+rVV10": 1.0, "RPBE": 1.0}}, "notes_on_the_results": {"doubts": ["The search in PBEsol, r²SCAN+rVV10 and RPBE stopped at its limit of paths or time, with rival routes untraced, so a barrier may be too high, and the direction that is called the easiest is only the easiest that was found.", "PBEsol converged on a lower saddle than the one given, which the search's last paths don't include, so it may have missed a lower route.", "The clean slab is magnetic in r²SCAN+rVV10 (up to 0.38 μB on an atom), but not in PBEsol and RPBE. That magnetism may be an error of the functional, which its values then carry."]}, "run_times": ["r²SCAN+rVV10 relaxation of a bulk metal in the DFT code (1 atoms): 10 s on 8 vCPUs (AMD EPYC).", "r²SCAN+rVV10 relaxation of a clean slab (68 atoms): 1,825 s on 16 vCPUs (AMD EPYC).", "PBEsol relaxation of a bulk metal in the DFT code (1 atoms): 7 s on 8 vCPUs (AMD EPYC).", "PBEsol relaxation of a clean slab, 2 runs (68 atoms): 100 to 402 s each on 16 vCPUs (AMD EPYC).", "search for sites and paths on the learned potential PET-MAD-S v1.6.0 (69 atoms): 4,007 s on 8 vCPUs (AMD EPYC).", "PBEsol single points that steer the search in the DFT code, 23 runs (69 atoms): 71 to 670 s each on 16 vCPUs (AMD EPYC, AMD EPYC 9755, Intel Xeon, Intel Xeon Platinum 8488C).", "search for sites and paths on the learned potential PET-OMAD-S v1.0.0, corrected to the DFT points so far, 24 runs (69 atoms): 1,202 to 6,922 s each on 16 vCPUs (AMD EPYC, Intel Xeon).", "PBEsol points that settle a minimum, and its search for lower states, in the DFT code, 4 runs (69 atoms): 300 to 682 s each on 16 vCPUs (AMD EPYC, Intel Xeon).", "PBEsol points that settle a saddle, and its search for lower states, in the DFT code, 16 runs (69 atoms): 289 to 857 s each on 16 vCPUs (AMD EPYC, Intel Xeon).", "PBEsol single points that steer the search in the DFT code, 23 runs (69 atoms): 9 to 23 s each on one H100.", "PBEsol points that settle a saddle, and its search for lower states, in the DFT code, 11 runs (69 atoms): 24 to 55 s each on one H100.", "PBEsol single point of a clean slab, with the search for lower states, in the DFT code (68 atoms): 254 s on 16 vCPUs (Intel Xeon).", "PBEsol states of a free atom in the DFT code (1 atoms): 11 s on 8 vCPUs (AMD EPYC).", "r²SCAN+rVV10 single point of a clean slab, with the search for lower states, in the DFT code (68 atoms): 5,589 s on 16 vCPUs (Intel Xeon).", "r²SCAN+rVV10 states of a free atom in the DFT code (1 atoms): 40 s on 8 vCPUs (AMD EPYC).", "r²SCAN+rVV10 points that settle a minimum, and its search for lower states, in the DFT code, 3 runs (69 atoms): 61 to 94 s each on one H100.", "r²SCAN+rVV10 points that settle a saddle, and its search for lower states, in the DFT code, 9 runs (69 atoms): 56 to 121 s each on one H100.", "RPBE relaxation of a bulk metal in the DFT code (1 atoms): 8 s on 8 vCPUs (AMD EPYC).", "RPBE relaxation of a clean slab, 2 runs (68 atoms): 89 to 585 s each on 16 vCPUs (AMD EPYC).", "RPBE single point of a clean slab, with the search for lower states, in the DFT code (68 atoms): 395 s on 16 vCPUs (AMD EPYC).", "RPBE states of a free atom in the DFT code (1 atoms): 11 s on 8 vCPUs (AMD EPYC).", "RPBE points that settle a minimum, and its search for lower states, in the DFT code, 2 runs (69 atoms): 37 to 40 s each on one H100.", "RPBE points that settle a saddle, and its search for lower states, in the DFT code, 6 runs (69 atoms): 38 to 66 s each on one H100.", "r²SCAN+rVV10 single points that steer the search in the DFT code, 22 runs (69 atoms): 18 to 34 s each on one H100.", "RPBE single points that steer the search in the DFT code, 6 runs (69 atoms): 16 s each on one H100.", "PBEsol relaxation of a clean slab (68 atoms): 32 s on one H100.", "PBEsol single point of a clean slab, with the search for lower states, in the DFT code (68 atoms): 46 s on one H100.", "r²SCAN+rVV10 relaxation of a clean slab (68 atoms): 36 s on one H100.", "r²SCAN+rVV10 single point of a clean slab, with the search for lower states, in the DFT code (68 atoms): 42 s on one H100.", "RPBE relaxation of a clean slab (68 atoms): 18 s on one H100.", "RPBE single point of a clean slab, with the search for lower states, in the DFT code (68 atoms): 29 s on one H100."]}